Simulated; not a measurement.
{"formula": "MgAg4Ga", "space_group": "P4/mmm", "property": "optical response and colour of a metal", "method": {"name": "r²SCAN", "program": "dft", "known_error": "In our tests on 21 metals, its reflectance near 633 nm missed the measured one by 4 percentage points in the median, but by 19 to 28 in copper, TiN and AuAl₂, and in an earlier test by 38 in VN."}, "notes": ["The spectrum is that of independent particles, without local fields or spin–orbit coupling. The free electrons' damping isn't calculated, but taken as 0.1 eV. The transitions between bands are smeared by 0.1 eV, and their lifetimes, which would smooth peaks and dips, are left out.", "A reflectance is a flat surface's at normal incidence, and the colour is that of its mirror reflection in daylight. They and ε are means over polarisations. The film is free-standing and has that mean ε, and the sunlight is AM1.5G. The sphere is far smaller than the wavelength, and a value for a range is a mean over photon energy. The dip is the lowest clear local minimum from 390 to 750 nm, and its place is only rough.", "r²SCAN puts the filled d bands of Ag too high, so any transitions from them begin too low, in a true metal by some tenths of an eV.", "The lowest plasmon is taken as the first energy at which ε₁ rises through zero with an ε₂ under 2, or under 5 if that zero is sharp. The strongest peak of energy loss can lie far higher. Over 8 eV ε₁ often grazes zero, so the plasmon can be many eV wide, and another zero could have counted. Its energy hasn't been tested against measurement."], "caution": "The crystal's structure or ground state is in some doubt; see the notes after the results.", "values": {"unscreened_plasma_energy_of_free_electrons_eV": 7.8, "polarisation_of_plasmon_and_onset": "none, as they are those of the mean ε", "lowest_plasmon_eV": 9.07, "interband_onset_eV": null, "reflectance_percent": {"450 nm": 76, "550 nm": 73, "633 nm": 71, "650 nm": 72}, "permittivity_at_633_nm": {"ε1": -14, "ε2": 15}, "dip_in_reflectance": {"wavelength_nm": 630, "reflectance_percent": 71}, "interband_ε2": {"0.5 eV": 105, "0.75 eV": 44, "1 eV": 18, "1.25 eV": 9.3, "1.5 eV": 8.7, "2 eV": 14, "3 eV": 4.9, "5 eV": 3.5}, "plasmonic_quality_−ε1/ε2_at_633_nm": 0.95, "colour_CIELAB": {"L*": 89, "a*": -1, "b*": -2, "C*": 2}, "sunlight_absorbed_by_an_opaque_piece_percent": 18, "daylight_through_a_10_nm_film_percent": 26, "width_of_hyperbolic_range_eV": 0.0, "absorption_of_a_small_sphere_in_water_um2_per_um3": {"400 to 700 nm": 15, "700 to 1350 nm": 2.2}, "mean_interband_ε2_from_800_to_2500_nm": 29}, "structure": {"cell": {"a": 3.06, "c": 11.124}, "sites": [["Mg", "1a", 0, 0, 0], ["Ag", "2g", 0, 0, 0.3401], ["Ag", "2h", 0.5, 0.5, 0.1675], ["Ga", "1d", 0.5, 0.5, 0.5]], "relaxed_in": "r²SCAN", "starting_structure": "a calculated one from the Alexandria database"}, "ground_state": {"method": "r²SCAN", "program": "dft", "energy_above_hull_meV_per_atom": 54, "magnetic_order": "none"}, "notes_on_the_results": {"notes": ["With the transitions between bands, the lowest plasmon lies at 9.07 eV, where the mean ε₁ rises through zero and ε₂, with the free electrons' part, is 1.6.", "Up to 8 eV, the mean ε₂ of the transitions between bands has a local peak of 14 at 2.0 eV. It is already over 1 at 0.3 eV, the lowest energy that is looked at, so no onset is given. A clear window, in which it stays under 1 just above the plasmon, is looked for only where the plasmon lies under 5 eV.", "Between 0.5 and 5 eV, a small sphere of it in water absorbs with its most prominent peak at 4.20 eV, where its cross-section for each volume is 136 μm² per μm³ and ε is −3.7 + 2.6i for the polarisation that absorbs most. The sphere's plasmon needs ε₁ near −3.5 and a small ε₂.", "The remaining notes are on the crystal's structure and ground state.", "Started from a learned potential's guess instead, DFT relaxes the crystal into another form, with space group P4/mmm and 17.31 Å³ per atom, which is 15 meV per atom lower, and which the energy above the hull doesn't count."]}, "run_times": {"this_property": ["r²SCAN single point with independent-particle optics (6 atoms, 588 k-points, 147-point k-mesh for the optics, 83 bands, k·p interpolation between the k-points): 31 s on 4 vCPUs (AMD EPYC)."]}}